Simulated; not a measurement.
{"material": "amorphous BeZrO₃ on GaN", "family": "amorphous insulators on GaN and silicon carbide", "design": {"channel": "GaN", "host": "Zr", "guest": "Be", "share": 0.5, "nitrogen": 0}, "what": "one cell of amorphous BeZrO₃", "formula": "Be23Zr23O69", "method": "Quenched from the melt with the learned potential PET-MAD, which also gave the vibrations, and relaxed with its cell in r²SCAN (our DFT code). The gap with vibrations is from one snapshot, so its difference from the gap at rest is noisy. A gap is at Γ. It passes over one filled level for every 20 anions, and up to as many empty ones that are spread over fewer than ten atoms. The optical permittivity is from r²SCAN in VASP.", "check_against_measurements": {"summary": "Barriers for holes were compared with 18 photoemission values from three groups, mostly of simple oxides on GaN. A change of insulator within one group's values was 0.63 eV off, against 1.03 eV for predicting no change, but among the metal oxides alone it was hardly better than predicting no change. Barriers for electrons failed the same check (1.6 eV off, no better than no change), and oxynitrides, the interface's own dipole and the other properties are unchecked.", "properties": {"barrier for holes": {"bar": "missed, with an error in a change of 0.63 eV, where 0.5 was allowed and predicting no change gives 1.03", "least_change_taken_as_resolved": "0.65 eV"}}, "failed": {"barrier for electrons": "an error in a change of 1.63 eV, against a bar of 0.50 and 1.60 for predicting no change"}}, "known_limit": "Against 12 measured cases on GaN and SiC, ten of this method's conduction edges were within about 0.8 eV, as often high as low. MgO's was about 3 eV too low, and that of an oxide of Al and Ti 1.5 eV too high. So a change in the barrier for electrons between insulators was no better than predicting none.", "caveats": ["By our own rule, a cell is partly crystallised if its cations' strongest Bragg peak is over half a perfect crystal's. Glassy ones have 0.15 to 0.4 of it, and some lie between.", "The hybrid's gaps of these glasses can miss those of real films by about 2 eV either way. Silica's is 9.9 eV against a measured 8.9 (Afanas'ev and Stesmans, 2000), and MgO's barriers on GaN are 2.3 eV for holes and 0.1 for electrons, against a measured 1.2 and 2.8 (Supardan and colleagues, 2019)."], "quench_ps": 14.7, "partly_crystallised": false, "density_g_cm3": 4.411, "optical_permittivity_zz": 3.845, "gap_ev": {"r2scan": 4.216, "hse06": 5.306, "dielectric_dependent_pbe0": 6.17, "dielectric_dependent_pbe0_with_vibrations": 5.973}, "cations": {"Be": {"anions_around": 3.696, "median_bond_angstrom": 1.612}, "Zr": {"anions_around": 6.478, "median_bond_angstrom": 2.127}}, "largest_force_left_ev_angstrom": 0.027, "structure_from_learned_potential": {"lattice_angstrom": [[10.885, 0.0, 0.0], [0.0, 10.885, 0.0], [0.0, 0.0, 10.885]], "sites_fractional": [["O", 0.4301, 0.7183, 0.2148], ["O", 0.7886, 0.9918, 0.5907], ["O", 0.8906, 0.0134, 0.1657], ["O", 0.2477, 0.7496, 0.6544], ["Be", 0.7864, 0.5645, 0.5197], ["O", 0.245, 0.7165, 0.4145], ["O", 0.8204, 0.1159, 0.8408], ["Be", 0.8228, 0.0962, 0.4845], ["Zr", 0.9242, 0.6867, 0.908], ["Be", 0.5082, 0.5965, 0.2429], ["O", 0.2495, 0.3586, 0.9707], ["Be", 0.5483, 0.1696, 0.7418], ["Zr", 0.2264, 0.6729, 0.8478], ["O", 0.4561, 0.4332, 0.845], ["Be", 0.2315, 0.6558, 0.5457], ["O", 0.1531, 0.0496, 0.1601], ["Be", 0.2309, 0.0287, 0.2769], ["Zr", 0.6321, 0.3951, 0.1287], ["Be", 0.0005, 0.637, 0.6323], ["Be", 0.9377, 0.9259, 0.4193], ["O", 0.8821, 0.5616, 0.615], ["O", 0.5229, 0.2577, 0.0727], ["O", 0.0289, 0.4722, 0.3447], ["O", 0.996, 0.9925, 0.7394], ["Zr", 0.3403, 0.1233, 0.5514], ["Zr", 0.1539, 0.2045, 0.055], ["O", 0.712, 0.6796, 0.484], ["O", 0.6627, 0.9638, 0.1672], ["O", 0.6456, 0.6223, 0.1822], ["O", 0.4056, 0.2275, 0.7208], ["O", 0.8793, 0.652, 0.3079], ["Be", 0.1017, 0.2287, 0.633], ["O", 0.8292, 0.6489, 0.0578], ["Zr", 0.593, 0.7191, 0.771], ["Zr", 0.4069, 0.8021, 0.3945], ["O", 0.49, 0.7825, 0.5933], ["Zr", 0.3665, 0.4113, 0.6859], ["Zr", 0.018, 0.9458, 0.068], ["O", 0.2297, 0.3043, 0.6019], ["O", 0.9126, 0.2413, 0.2328], ["O", 0.9043, 0.8712, 0.9352], ["O", 0.2912, 0.1215, 0.9521], ["O", 0.82, 0.8704, 0.3648], ["O", 0.6957, 0.0659, 0.3854], ["Be", 0.6879, 0.6172, 0.0248], ["Zr", 0.4285, 0.2531, 0.923], ["O", 0.4952, 0.3975, 0.5433], ["O", 0.6273, 0.2763, 0.826], ["O", 0.9556, 0.0638, 0.4286], ["O", 0.5068, 0.0785, 0.8583], ["Zr", 0.1164, 0.9023, 0.6384], ["Zr", 0.0566, 0.4192, 0.8667], ["Zr", 0.7566, 0.1279, 0.1927], ["Zr", 0.6081, 0.945, 0.5452], ["O", 0.0804, 0.8029, 0.1884], ["Zr", 0.2888, 0.4638, 0.1338], ["O", 0.2661, 0.2788, 0.1878], ["O", 0.3138, 0.6241, 0.0087], ["O", 0.496, 0.587, 0.3893], ["O", 0.7885, 0.7244, 0.7757], ["Be", 0.8903, 0.332, 0.1121], ["Be", 0.7995, 0.5623, 0.7361], ["O", 0.6575, 0.4853, 0.9714], ["Be", 0.9796, 0.1259, 0.8251], ["O", 0.6329, 0.9001, 0.7342], ["O", 0.3155, 0.5367, 0.5521], ["O", 0.4084, 0.7735, 0.8159], ["O", 0.8952, 0.5047, 0.8347], ["O", 0.767, 0.2532, 0.0431], ["O", 0.3043, 0.4084, 0.3627], ["O", 0.4323, 0.2089, 0.4045], ["O", 0.205, 0.5006, 0.7676], ["O", 0.3077, 0.9613, 0.7034], ["Be", 0.6269, 0.5765, 0.4343], ["Be", 0.8155, 0.5912, 0.1903], ["Be", 0.4088, 0.4837, 0.4491], ["Zr", 0.6073, 0.2655, 0.4621], ["O", 0.4202, 0.8848, 0.0484], ["O", 0.1926, 0.6011, 0.2109], ["Be", 0.3728, 0.8202, 0.6769], ["Zr", 0.2625, 0.7731, 0.1261], ["O", 0.0371, 0.0948, 0.9555], ["Be", 0.0783, 0.1365, 0.4495], ["O", 0.0387, 0.7293, 0.7392], ["Be", 0.6987, 0.9329, 0.3174], ["O", 0.616, 0.7318, 0.9625], ["O", 0.4149, 0.9697, 0.4857], ["O", 0.4643, 0.4746, 0.1767], ["Be", 0.3137, 0.2558, 0.3251], ["Zr", 0.0668, 0.6742, 0.3346], ["O", 0.8205, 0.4447, 0.1852], ["Be", 0.7375, 0.2167, 0.9008], ["O", 0.0409, 0.2531, 0.7648], ["O", 0.1952, 0.8426, 0.9547], ["Zr", 0.1565, 0.4273, 0.4727], ["O", 0.0361, 0.8385, 0.4802], ["O", 0.0829, 0.5978, 0.9497], ["O", 0.5859, 0.851, 0.3566], ["O", 0.0943, 0.5998, 0.5315], ["Zr", 0.3669, 0.9643, 0.8874], ["O", 0.7933, 0.2404, 0.5008], ["O", 0.6716, 0.2832, 0.285], ["O", 0.1466, 0.0893, 0.584], ["Be", 0.6077, 0.435, 0.84], ["Zr", 0.569, 0.8136, 0.1238], ["Be", 0.7949, 0.7369, 0.3836], ["O", 0.3044, 0.9072, 0.2732], ["O", 0.036, 0.2803, 0.4902], ["O", 0.0133, 0.3415, 0.0312], ["Zr", 0.8157, 0.9438, 0.7734], ["O", 0.7196, 0.4621, 0.4421], ["O", 0.5655, 0.1242, 0.601], ["O", 0.6525, 0.5404, 0.739], ["O", 0.2186, 0.1352, 0.3782], ["Zr", 0.8767, 0.3544, 0.3702]]}, "structure_after_r2scan": {"lattice_angstrom": [[10.878, 0.036, -0.06], [0.036, 10.847, -0.056], [-0.06, -0.056, 10.879]], "sites_fractional": [["O", 0.4289, 0.717, 0.2148], ["O", 0.7898, 0.9901, 0.5889], ["O", 0.8884, 0.0151, 0.1629], ["O", 0.2458, 0.7496, 0.6561], ["Be", 0.7884, 0.5688, 0.5183], ["O", 0.2437, 0.7177, 0.4171], ["O", 0.8215, 0.1165, 0.8388], ["Be", 0.8226, 0.0965, 0.4847], ["Zr", 0.9229, 0.6847, 0.9093], ["Be", 0.5071, 0.5961, 0.243], ["O", 0.248, 0.3589, 0.9706], ["Be", 0.5497, 0.1691, 0.7425], ["Zr", 0.2253, 0.6732, 0.8474], ["O", 0.4558, 0.4337, 0.8458], ["Be", 0.23, 0.6557, 0.5466], ["O", 0.1548, 0.0491, 0.159], ["Be", 0.2308, 0.0289, 0.2773], ["Zr", 0.6338, 0.3983, 0.1294], ["Be", 0.001, 0.6362, 0.6336], ["Be", 0.9357, 0.9263, 0.4166], ["O", 0.8826, 0.5611, 0.6154], ["O", 0.5273, 0.257, 0.0714], ["O", 0.0306, 0.4703, 0.3422], ["O", 0.9981, 0.9928, 0.7393], ["Zr", 0.3412, 0.1235, 0.5513], ["Zr", 0.1562, 0.2032, 0.0535], ["O", 0.7117, 0.6844, 0.4849], ["O", 0.6602, 0.9652, 0.1673], ["O", 0.6445, 0.6211, 0.1822], ["O", 0.4069, 0.227, 0.7209], ["O", 0.8787, 0.6516, 0.3107], ["Be", 0.1026, 0.2293, 0.6329], ["O", 0.8291, 0.6499, 0.0596], ["Zr", 0.5929, 0.7183, 0.7712], ["Zr", 0.4065, 0.7992, 0.3959], ["O", 0.4881, 0.7802, 0.5934], ["Zr", 0.3673, 0.4109, 0.6854], ["Zr", 0.0167, 0.9467, 0.0681], ["O", 0.2305, 0.3037, 0.6014], ["O", 0.9108, 0.241, 0.235], ["O", 0.9044, 0.8705, 0.9335], ["O", 0.2934, 0.1221, 0.9499], ["O", 0.8175, 0.8722, 0.3605], ["O", 0.6935, 0.0678, 0.3852], ["Be", 0.6878, 0.6184, 0.0255], ["Zr", 0.4302, 0.2537, 0.9232], ["O", 0.4952, 0.3966, 0.5426], ["O", 0.6279, 0.2764, 0.8257], ["O", 0.9545, 0.0642, 0.4276], ["O", 0.5096, 0.0774, 0.8586], ["Zr", 0.1167, 0.9029, 0.6366], ["Zr", 0.0584, 0.4186, 0.8689], ["Zr", 0.7535, 0.1291, 0.1918], ["Zr", 0.6084, 0.943, 0.5457], ["O", 0.0785, 0.8039, 0.1877], ["Zr", 0.2877, 0.4638, 0.1342], ["O", 0.27, 0.2773, 0.1866], ["O", 0.3121, 0.6239, 0.0089], ["O", 0.495, 0.5877, 0.39], ["O", 0.788, 0.7208, 0.776], ["Be", 0.8913, 0.3299, 0.1128], ["Be", 0.7992, 0.5609, 0.7359], ["O", 0.658, 0.4861, 0.9714], ["Be", 0.9809, 0.126, 0.8236], ["O", 0.6356, 0.8985, 0.733], ["O", 0.3158, 0.5375, 0.5528], ["O", 0.4089, 0.7724, 0.8158], ["O", 0.895, 0.5024, 0.8345], ["O", 0.7687, 0.2535, 0.0425], ["O", 0.305, 0.4075, 0.3634], ["O", 0.4325, 0.2061, 0.4042], ["O", 0.2043, 0.4993, 0.7672], ["O", 0.3085, 0.9608, 0.7038], ["Be", 0.626, 0.5786, 0.4374], ["Be", 0.8172, 0.5911, 0.1911], ["Be", 0.4089, 0.4837, 0.4502], ["Zr", 0.6081, 0.2638, 0.4623], ["O", 0.4186, 0.8859, 0.0507], ["O", 0.193, 0.6026, 0.2118], ["Be", 0.3717, 0.8191, 0.6779], ["Zr", 0.2614, 0.7745, 0.1251], ["O", 0.0378, 0.0943, 0.9548], ["Be", 0.0771, 0.1368, 0.4493], ["O", 0.0376, 0.7284, 0.7408], ["Be", 0.6949, 0.9356, 0.316], ["O", 0.6157, 0.7326, 0.9635], ["O", 0.4149, 0.9683, 0.4874], ["O", 0.4638, 0.4742, 0.1764], ["Be", 0.3153, 0.2553, 0.3246], ["Zr", 0.0672, 0.6757, 0.3338], ["O", 0.8213, 0.445, 0.1853], ["Be", 0.7395, 0.2181, 0.9001], ["O", 0.0431, 0.252, 0.7644], ["O", 0.1942, 0.8418, 0.9546], ["Zr", 0.1569, 0.4265, 0.4713], ["O", 0.0337, 0.8383, 0.4782], ["O", 0.0828, 0.5972, 0.95], ["O", 0.5844, 0.8519, 0.3549], ["O", 0.0935, 0.5997, 0.5317], ["Zr", 0.3701, 0.9642, 0.8876], ["O", 0.7935, 0.241, 0.5017], ["O", 0.6708, 0.2867, 0.2857], ["O", 0.1467, 0.0886, 0.5829], ["Be", 0.6077, 0.435, 0.8399], ["Zr", 0.5675, 0.8132, 0.1265], ["Be", 0.7931, 0.7393, 0.3826], ["O", 0.3024, 0.9058, 0.2754], ["O", 0.0352, 0.2811, 0.4912], ["O", 0.0144, 0.3409, 0.0332], ["Zr", 0.8182, 0.9435, 0.7719], ["O", 0.7205, 0.4658, 0.4423], ["O", 0.5672, 0.1237, 0.6018], ["O", 0.6514, 0.5386, 0.7381], ["O", 0.2176, 0.1368, 0.378], ["Zr", 0.8766, 0.3553, 0.3716]]}, "run_times": ["r²SCAN and HSE06 on the channel's crystal in our DFT code (4 atoms): 11 s on 16 vCPUs (Intel Xeon).", "melt, quench and vibrations of the glass with PET-MAD, 6 runs (115 atoms): 1,049 to 3,280 s each on 4 vCPUs (AMD EPYC, Intel Xeon).", "r²SCAN relaxation of the glass in our DFT code, 6 runs (115 atoms): 118 to 645 s each on 16 vCPUs (AMD EPYC, Intel Xeon).", "levels of the glass in our DFT code, once with HSE06 and twice with dielectric-dependent PBE0, 6 runs (115 atoms): 189 to 731 s each on 16 vCPUs (AMD EPYC, Intel Xeon).", "melt and quench of the insulator on the channel with PET-MAD, 10 runs (297 atoms): 646 to 1,842 s each on 16 vCPUs (AMD EPYC, Intel Xeon).", "r²SCAN relaxation of the stack in our DFT code, 10 runs (387 atoms): 262 to 684 s each on 16 vCPUs (AMD EPYC, Intel Xeon)."]}